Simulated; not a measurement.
{"material": "amorphous SiO₂/largely crystalline HfO₂ with an oxide layer of Tl", "family": "dipole layers between amorphous silica and largely crystalline hafnia", "design": {"dopant": "Tl", "codopant": null, "share": 50}, "added_cations_1e14_per_cm2": {"Tl": 7.26}, "method": "Learned potentials made this structure. NEP89 quenched the two films, and PET-MAD relaxed them, and then, with every mass set to 25 u, melted the middle of the stack at 5000 K, held it at 3200 K for 4.5 ps, cooled it to 1400 K in 9 ps and then to 100 K, and relaxed it. r²SCAN at 500 eV (PAW, Γ point, dipole correction) then relaxed it for up to 12 steps, towards 0.12 eV/Å. Atoms tagged 0 stayed where the potentials put them, and those tagged 2 moved as one body. The undoped stacks' and crystalline oxides' values were calculated beforehand in the DFT code, with the same PAW files. A threshold shift is the vacuum step of a blank, which is the same stack with a layer of HfO₂, less this stack's.", "check_against_measurements": "This method missed its check: for six elements, differences between mean shifts were 0.32 V off, where 0.25 was allowed and predicting no change gives 0.44. That supports a large change's direction, and not its size. The other quantities are unchecked. No measured shift was compared for Tl.", "limits": "There is no silicon channel, gate metal or fixed charge, and the layer was put at the interface by hand. The potentials have no explicit long-range electrostatics. PET-MAD's energies favour large dipoles more than r²SCAN's do, so it probably exaggerates differences between layers. The slab's free faces can set its gap. The melt's height is fixed by an assumed volume for each oxide, which the added thickness mostly repeats.", "note": "This is one small glass. Its step scatters from glass to glass by 0.6 to 1.2 V, depending on the layer, so only the mean of many is a prediction. A state's shares are as the DFT code divides it among the atoms, and another division would give other shares.", "zero_of_the_shifts": "The blank only adds HfO₂ to HfO₂, which should shift nothing, yet its vacuum step lies 0.26 ± 0.05 V from that of the stack with no layer, for an unknown cause. So the zero of these shifts is unsure by about that much, and those from the blank were mostly more negative than the measured ones.", "threshold_shift_of_all_cells_V": {"mean": -1.111, "standard_error": 0.082, "cells": 122, "mean_from_the_stack_with_no_layer": -0.859}, "r2SCAN": {"vacuum_step_hafnia_less_silica_eV": -0.07, "slab_gap_eV": 2.597, "highest_filled_state_shares": {"Si": 0.0, "O": 0.7, "Hf": 0.04, "Tl": 0.26}, "lowest_empty_state_shares": {"Si": 0.02, "O": 0.28, "Hf": 0.02, "Tl": 0.67}, "threshold_shift_V": -0.892, "largest_force_left_eV_per_angstrom": 0.604, "dopants": {"Tl": {"effective_coordination_number": 2.78, "oxygen_bond_angstrom": 2.552, "share_of_its_oxygens_on_Si": 0.29, "share_of_its_oxygens_on_Hf": 0.71}}, "Si_O_Si_bridges": 46, "oxygens_on_one_Si": 4, "O_O_bonds": 0}, "structure_from_the_learned_potentials": {"cell_angstrom": [10.5, 10.5, 29.0], "elements": "Si O Si O O Si Si O Si O O O O Si O Si O O O O Si O Si O O Si Si Si O O O O Si O O Si O O O Si O O O Si O Si O O O O O O O Si Si O O O O O O O Si Si Si O Si O O Si O O Hf Hf Hf Hf Hf O O O Hf Hf O Hf Hf O O O O O O Hf O O O O O O Hf Hf O Hf O O O O O O Hf O O O Hf O Hf O Hf Hf O O O O O Hf O Hf O O O O O Hf Hf O Hf Hf O O O O O O O O Tl Tl Tl Tl O O O O Tl Tl Tl Tl", "tags": "111100101001000000000101111000010101001010100010101100110001111111110011222122222111221121121212111112121112121222121121221212121221122121112122111111111111", "positions_angstrom": [[6.708, 4.71, 9.026], [4.394, 3.548, 12.08], [0.204, 0.904, 13.331], [1.116, 0.356, 14.492], [0.617, 8.298, 5.76], [5.634, 7.336, 8.44], [4.06, 3.41, 10.528], [6.863, 6.361, 8.89], [8.595, 10.003, 11.646], [8.092, 10.269, 7.836], [0.619, 5.64, 5.895], [4.847, 9.956, 11.587], [3.835, 1.949, 5.269], [0.667, 4.243, 6.725], [4.625, 6.351, 7.614], [8.202, 0.136, 6.241], [4.425, 3.103, 7.511], [7.179, 9.641, 5.43], [0.771, 4.534, 8.324], [8.822, 2.155, 8.47], [4.677, 1.736, 8.349], [5.197, 4.316, 9.646], [8.435, 2.931, 7.103], [4.893, 7.981, 9.74], [7.979, 3.014, 12.409], [1.495, 7.721, 11.097], [7.833, 1.764, 13.459], [1.352, 7.004, 6.356], [7.817, 1.752, 6.118], [5.42, 7.312, 5.268], [9.778, 3.491, 6.403], [0.761, 8.917, 10.252], [3.579, 0.453, 5.912], [10.18, 3.431, 10.888], [2.006, 3.444, 6.293], [3.998, 9.046, 10.616], [9.753, 10.49, 5.761], [1.272, 7.04, 7.989], [2.944, 8.177, 11.62], [5.799, 8.831, 5.834], [1.886, 2.602, 17.988], [2.869, 7.014, 5.807], [9.384, 1.658, 14.011], [7.788, 0.97, 8.884], [6.238, 1.427, 8.673], [0.658, 9.84, 6.257], [7.733, 4.157, 10.13], [2.009, 0.063, 5.703], [9.804, 6.472, 9.779], [0.725, 9.852, 7.866], [8.218, 0.333, 10.311], [10.063, 10.338, 12.251], [3.978, 0.544, 7.49], [3.627, 3.347, 6.115], [9.408, 6.953, 11.32], [2.98, 9.827, 9.572], [5.976, 8.555, 7.427], [4.214, 4.76, 5.516], [7.401, 4.099, 7.626], [0.307, 7.291, 12.142], [8.492, 8.344, 11.465], [4.082, 1.94, 9.831], [8.718, 4.018, 11.371], [0.735, 5.997, 9.093], [1.05, 2.505, 10.829], [2.326, 3.513, 10.553], [1.392, 10.129, 9.342], [8.824, 5.568, 11.984], [4.566, 9.791, 5.351], [4.319, 6.324, 6.011], [1.033, 1.169, 9.854], [1.788, 6.298, 10.305], [7.069, 4.338, 22.2], [9.656, 2.584, 23.299], [4.406, 9.587, 23.292], [2.986, 0.723, 18.066], [9.658, 9.584, 23.296], [8.509, 0.838, 23.724], [5.66, 6.085, 21.716], [2.938, 6.086, 21.911], [1.822, 4.338, 22.203], [0.148, 6.014, 19.518], [4.244, 1.404, 16.67], [0.288, 9.74, 19.63], [9.655, 6.083, 23.298], [5.7, 4.34, 23.675], [8.678, 8.131, 16.317], [9.559, 4.272, 19.845], [0.45, 7.839, 23.665], [4.054, 6.286, 18.034], [4.305, 7.844, 19.982], [1.822, 7.838, 22.195], [6.869, 9.397, 18.072], [8.508, 4.338, 23.727], [4.057, 9.424, 18.035], [0.449, 4.333, 23.673], [4.298, 0.987, 19.512], [9.68, 0.812, 19.272], [2.896, 4.497, 18.167], [5.577, 9.583, 19.544], [1.566, 6.131, 18.014], [7.071, 7.832, 22.197], [1.522, 9.588, 17.982], [2.935, 2.589, 21.915], [4.133, 4.091, 16.465], [6.728, 6.143, 18.058], [4.347, 4.166, 19.478], [0.411, 2.58, 21.717], [0.238, 2.602, 19.432], [8.19, 6.083, 21.905], [9.6, 3.01, 17.692], [5.656, 2.595, 21.715], [7.072, 0.837, 22.197], [2.935, 9.588, 21.903], [5.456, 6.12, 19.615], [5.698, 0.839, 23.664], [2.87, 7.864, 18.57], [8.045, 7.742, 18.132], [8.509, 7.83, 23.724], [6.609, 2.548, 17.948], [8.185, 2.589, 21.91], [3.259, 7.841, 23.722], [6.744, 0.806, 20.14], [4.406, 2.589, 23.301], [1.559, 7.823, 20.09], [1.82, 0.837, 22.197], [6.819, 7.776, 20.076], [3.259, 0.836, 23.722], [9.266, 5.915, 17.958], [0.408, 9.588, 21.711], [5.7, 7.838, 23.668], [5.636, 2.48, 19.698], [5.671, 2.814, 16.197], [3.258, 4.34, 23.732], [4.407, 6.088, 23.301], [8.07, 4.285, 18.206], [5.658, 9.583, 21.708], [1.642, 0.85, 20.02], [7.594, 0.244, 12.755], [1.601, 4.388, 19.936], [0.415, 6.082, 21.718], [6.849, 4.32, 19.996], [0.449, 0.832, 23.671], [8.182, 9.584, 21.915], [5.656, 9.269, 13.748], [9.001, 5.97, 15.234], [3.699, 1.309, 13.323], [5.439, 6.194, 15.879], [7.17, 4.289, 16.244], [9.636, 8.048, 19.353], [6.647, 1.958, 14.524], [1.125, 1.938, 12.383], [2.842, 5.031, 13.056], [0.521, 3.155, 15.786], [8.391, 0.558, 17.01], [0.597, 8.631, 15.587]]}, "structure_after_r2SCAN": {"cell_angstrom": [10.5, 10.5, 29.0], "elements": "Si O Si O O Si Si O Si O O O O Si O Si O O O O Si O Si O O Si Si Si O O O O Si O O Si O O O Si O O O Si O Si O O O O O O O Si Si O O O O O O O Si Si Si O Si O O Si O O Hf Hf Hf Hf Hf O O O Hf Hf O Hf Hf O O O O O O Hf O O O O O O Hf Hf O Hf O O O O O O Hf O O O Hf O Hf O Hf Hf O O O O O Hf O Hf O O O O O Hf Hf O Hf Hf O O O O O O O O Tl Tl Tl Tl O O O O Tl Tl Tl Tl", "tags": "111100101001000000000101111000010101001010100010101100110001111111110011222122222111221121121212111112121112121222121121221212121221122121112122111111111111", "positions_angstrom": [[6.767, 4.714, 9.055], [4.484, 3.423, 12.1], [0.535, 0.806, 13.138], [1.466, 0.185, 14.25], [0.617, 8.298, 5.76], [5.634, 7.336, 8.44], [4.122, 3.409, 10.545], [6.863, 6.361, 8.89], [8.795, 9.94, 11.562], [8.092, 10.269, 7.836], [0.619, 5.64, 5.895], [4.982, 9.988, 11.473], [3.835, 1.949, 5.269], [0.667, 4.243, 6.725], [4.625, 6.351, 7.614], [8.202, 0.136, 6.241], [4.425, 3.103, 7.511], [7.179, 9.641, 5.43], [0.771, 4.534, 8.324], [8.822, 2.155, 8.47], [4.677, 1.736, 8.349], [5.279, 4.306, 9.683], [8.435, 2.931, 7.103], [4.917, 7.964, 9.743], [8.147, 2.888, 12.284], [1.611, 7.709, 11.078], [8.224, 1.65, 13.352], [1.352, 7.004, 6.356], [7.817, 1.752, 6.118], [5.42, 7.312, 5.268], [9.778, 3.491, 6.403], [0.86, 8.879, 10.204], [3.579, 0.453, 5.912], [10.33, 3.412, 10.854], [2.006, 3.444, 6.293], [4.048, 9.075, 10.574], [9.753, 10.49, 5.761], [1.272, 7.04, 7.989], [3.028, 8.243, 11.617], [5.799, 8.831, 5.834], [3.172, 2.259, 17.818], [2.869, 7.014, 5.807], [9.779, 1.621, 13.828], [7.788, 0.97, 8.884], [6.238, 1.427, 8.673], [0.658, 9.84, 6.257], [7.865, 4.227, 10.122], [2.009, 0.063, 5.703], [9.893, 6.419, 9.824], [0.725, 9.852, 7.866], [8.27, 0.279, 10.274], [10.294, 10.312, 12.054], [3.978, 0.544, 7.49], [3.627, 3.347, 6.115], [9.541, 6.892, 11.365], [3.042, 9.84, 9.528], [5.976, 8.555, 7.427], [4.214, 4.76, 5.516], [7.401, 4.099, 7.626], [0.444, 7.281, 12.144], [8.625, 8.287, 11.457], [4.136, 1.927, 9.844], [8.876, 3.988, 11.337], [0.813, 5.982, 9.11], [1.219, 2.518, 10.747], [2.442, 3.56, 10.427], [1.447, 10.126, 9.315], [8.984, 5.504, 12.046], [4.566, 9.791, 5.351], [4.319, 6.324, 6.011], [1.12, 1.189, 9.747], [1.907, 6.311, 10.268], [8.483, 3.988, 21.976], [11.07, 2.234, 23.074], [5.82, 9.237, 23.067], [4.34, 0.4, 18.216], [11.072, 9.234, 23.072], [9.924, 0.488, 23.5], [7.074, 5.735, 21.491], [4.352, 5.737, 21.687], [3.236, 3.988, 21.978], [1.562, 5.702, 19.308], [5.786, 1.515, 17.304], [1.631, 9.375, 19.424], [11.07, 5.733, 23.074], [7.114, 3.99, 23.45], [10.07, 7.723, 16.079], [10.929, 3.953, 19.657], [1.864, 7.49, 23.44], [5.449, 5.941, 17.839], [5.695, 7.502, 19.765], [3.237, 7.488, 21.97], [8.234, 9.014, 17.833], [9.922, 3.988, 23.502], [5.431, 9.158, 17.858], [1.863, 3.983, 23.448], [5.65, 0.486, 19.706], [11.064, 0.474, 19.079], [4.228, 4.161, 17.934], [6.977, 9.219, 19.36], [2.948, 5.812, 17.776], [8.486, 7.482, 21.972], [2.899, 9.261, 17.832], [4.349, 2.24, 21.69], [5.223, 3.939, 16.038], [8.131, 5.816, 17.862], [5.755, 3.773, 19.126], [1.825, 2.23, 21.492], [1.582, 2.271, 19.233], [9.604, 5.733, 21.68], [10.958, 2.687, 17.498], [7.071, 2.246, 21.491], [8.487, 0.487, 21.972], [4.349, 9.238, 21.679], [6.846, 5.766, 19.407], [7.113, 0.489, 23.439], [4.277, 7.536, 18.356], [9.441, 7.406, 17.932], [9.923, 7.48, 23.5], [8.158, 2.343, 17.808], [9.599, 2.239, 21.686], [4.673, 7.491, 23.497], [8.175, 0.451, 19.871], [5.82, 2.239, 23.077], [2.952, 7.458, 19.862], [3.234, 0.487, 21.973], [8.222, 7.419, 19.856], [4.673, 0.486, 23.498], [10.682, 5.597, 17.754], [1.822, 9.238, 21.486], [7.114, 7.488, 23.443], [6.966, 2.041, 19.431], [6.901, 2.794, 16.182], [4.673, 3.991, 23.507], [5.822, 5.738, 23.076], [9.456, 3.969, 18.102], [7.072, 9.233, 21.484], [3.009, 0.522, 19.834], [7.864, 0.13, 12.743], [2.99, 4.075, 19.71], [1.829, 5.733, 21.493], [8.208, 3.994, 19.82], [1.863, 0.482, 23.446], [9.596, 9.235, 21.69], [5.889, 8.827, 13.37], [10.582, 5.563, 15.153], [4.262, 1.261, 13.221], [7.026, 6.132, 15.649], [8.454, 4.096, 16.028], [11.008, 7.712, 19.169], [7.118, 1.821, 14.488], [1.432, 1.862, 12.24], [3.934, 4.855, 13.968], [1.835, 2.587, 15.602], [9.657, 0.32, 16.85], [1.803, 8.452, 15.253]]}, "run_times": ["melt and quench of 2 cells with the learned potential PET-MAD, 64 runs (156 atoms): 1,839 to 5,260 s each on 4 vCPUs (AMD EPYC, Intel Xeon).", "r²SCAN relaxation, 122 runs (156 atoms): 89 to 1,435 s each on 16 vCPUs (AMD EPYC, Intel Xeon).", "HSE06 single point, 4 runs (156 atoms): 441 to 870 s each on 16 vCPUs (AMD EPYC, Intel Xeon)."]}